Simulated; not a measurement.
{"formula": "YAu2", "space_group": "I4/mmm", "property": "electron–phonon coupling and superconductivity", "method": {"name": "Harmonic phonons and their coupling to the electrons by linear response in PBEsol, with spin–orbit coupling, and then the isotropic Eliashberg equations, with an assumed μ* of 0.13, the conventional value (arXiv:cond-mat/9604124), which we take at the phonons' root mean square energy", "program": "dft", "known_error": "In our tests on 11 heavy superconductors it gave 0.4 to 3.4 times the measured transition temperatures, and typically 0.8 times."}, "notes": ["The mesh of phonons stands for a supercell 11 Å wide. The electrons' smearing of 0.4 eV, with which the phonons were calculated, can hide a weak charge-density wave. For the sums over the Fermi surface, the phonons and their coupling were interpolated onto a much denser mesh.", "A transition temperature of zero means that none was found down to 0.1 K.", "It's in PBEsol since the DFT code's linear response in r²SCAN doesn't take spin–orbit coupling."], "caution": "Some of these results are doubtful; see the notes after them.", "structure": {"cell": {"a": 3.727, "c": 9.014}, "sites": [["Y", "2a", 0, 0, 0], ["Au", "4e", 0, 0, 0.3347]], "relaxed_in": "r²SCAN", "starting_structure": "a calculated one from the Materials Project"}, "values": {"electron_phonon_coupling_lambda": 0.22, "lambda_by_the_element_that_moves": {"Y": 0.06, "Au": 0.16}, "three_lowest_branches_share_of_lambda_percent": 47, "most_strongly_coupled_share_of_the_zone_that_gives_half_of_lambda_percent": 41, "superconducting_temperature_K": 0.0, "superconducting_temperature_at_other_mu_star_K": {"0.10": 0, "0.16": 0}, "superconducting_temperature_anisotropic_K": 0.0, "sommerfeld_coefficient_with_phonon_enhancement_mJ_per_K2_per_mol_of_formula_units": 3.1, "states_of_both_spins_at_fermi_level_per_eV_per_atom": 0.36, "plasma_energy_eV": 4.7, "root_mean_square_fermi_speed_1e6_m_per_s": 0.69, "coupling_weighted_logarithmic_mean_phonon_energy_meV": 9.7, "coupling_weighted_root_mean_square_phonon_energy_meV": 13, "lambda_times_mean_square_phonon_energy_meV2": 35, "phonon_energy_below_which_half_of_lambda_lies_meV": 8.7, "highest_phonon_energy_meV": 24}, "ground_state": {"method": "r²SCAN", "program": "dft", "energy_above_hull_meV_per_atom": 0, "magnetic_order": "none"}, "notes_on_the_results": {"notes": ["The values aren't for the structure given, but for the one to which it relaxes again in PBEsol without spin–orbit coupling, where its volume is 3.2% smaller.", "With an eighth of the points on the mesh for the Fermi surface, λ comes out 3% lower. The full mesh's density of states is within 3% of the converged one. The phonons' own mesh wasn't refined. The phonons were calculated directly at none of the wavevectors that would double the primitive cell, so an instability there could be missed."]}, "run_times": {"this_property": ["PBEsol single point (3 atoms, 147 k-points): 5 s on 4 vCPUs (Intel Xeon).", "PBEsol relaxation, 2 runs (3 atoms): 8 s (576 k-points, 5 steps) and 18 s (3,888 k-points, 4 steps) on 4 vCPUs (AMD EPYC).", "PBEsol+SOC DFPT electron–phonon coupling with its ground state, Boltzmann resistivity and Eliashberg equations (3 atoms, 9×9×9 k-mesh, 3×3×3 q-mesh, 22×22×22 fine k- and q-mesh): 24 min on 60 vCPUs (Intel Xeon).", "Together these used 24 vCPU-hours."]}}